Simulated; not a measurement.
{"material": "amorphous Y₀.₇Hf₀.₃O₁.₆₅ on 4H-SiC", "family": "amorphous insulators on GaN and silicon carbide", "design": {"channel": "4H-SiC", "host": "Y", "guest": "Hf", "share": 0.3, "nitrogen": 0}, "what": "one cell of amorphous Y₀.₇Hf₀.₃O₁.₆₅", "formula": "Hf11Y26O61", "method": "Quenched from the melt with the learned potential PET-MAD, which also gave the vibrations, and relaxed with its cell in r²SCAN (our DFT code). The gap with vibrations is from one snapshot, so its difference from the gap at rest is noisy. A gap is at Γ. It passes over one filled level for every 20 anions, and up to as many empty ones that are spread over fewer than ten atoms. The optical permittivity is from r²SCAN in VASP.", "check_against_measurements": {"summary": "Barriers for holes were compared with 18 photoemission values from three groups, mostly of simple oxides on GaN. A change of insulator within one group's values was 0.63 eV off, against 1.03 eV for predicting no change, but among the metal oxides alone it was hardly better than predicting no change. Barriers for electrons failed the same check (1.6 eV off, no better than no change), and oxynitrides, the interface's own dipole and the other properties are unchecked.", "properties": {"barrier for holes": {"bar": "missed, with an error in a change of 0.63 eV, where 0.5 was allowed and predicting no change gives 1.03", "least_change_taken_as_resolved": "0.65 eV"}}, "failed": {"barrier for electrons": "an error in a change of 1.63 eV, against a bar of 0.50 and 1.60 for predicting no change"}}, "known_limit": "Against 12 measured cases on GaN and SiC, ten of this method's conduction edges were within about 0.8 eV, as often high as low. MgO's was about 3 eV too low, and that of an oxide of Al and Ti 1.5 eV too high. So a change in the barrier for electrons between insulators was no better than predicting none.", "caveats": ["By our own rule, a cell is partly crystallised if its cations' strongest Bragg peak is over half a perfect crystal's. Glassy ones have 0.15 to 0.4 of it, and some lie between.", "The hybrid's gaps of these glasses can miss those of real films by about 2 eV either way. Silica's is 9.9 eV against a measured 8.9 (Afanas'ev and Stesmans, 2000), and MgO's barriers on GaN are 2.3 eV for holes and 0.1 for electrons, against a measured 1.2 and 2.8 (Supardan and colleagues, 2019)."], "quench_ps": 14.1, "partly_crystallised": false, "density_g_cm3": 6.269, "optical_permittivity_zz": 3.928, "gap_ev": {"r2scan": 3.876, "hse06": 4.86, "dielectric_dependent_pbe0": 5.643, "dielectric_dependent_pbe0_with_vibrations": 5.39}, "cations": {"Hf": {"anions_around": 6.0, "median_bond_angstrom": 2.068}, "Y": {"anions_around": 6.615, "median_bond_angstrom": 2.316}}, "largest_force_left_ev_angstrom": 0.032, "structure_from_learned_potential": {"lattice_angstrom": [[11.249, 0.0, 0.0], [0.0, 11.249, 0.0], [0.0, 0.0, 11.249]], "sites_fractional": [["Hf", 0.7652, 0.5641, 0.4644], ["Hf", 0.2293, 0.7068, 0.8664], ["Hf", 0.9465, 0.3877, 0.7235], ["Y", 0.0994, 0.065, 0.6562], ["Y", 0.2275, 0.5113, 0.1862], ["O", 0.522, 0.7966, 0.111], ["O", 0.9288, 0.0291, 0.5535], ["Y", 0.9624, 0.3411, 0.1997], ["O", 0.7288, 0.9734, 0.373], ["O", 0.5404, 0.2374, 0.2727], ["O", 0.1698, 0.553, 0.9909], ["O", 0.779, 0.8486, 0.6241], ["O", 0.2496, 0.2955, 0.5672], ["Hf", 0.3907, 0.2659, 0.1856], ["O", 0.0408, 0.6972, 0.8237], ["O", 0.1529, 0.0987, 0.463], ["O", 0.5984, 0.4066, 0.7893], ["O", 0.4475, 0.4852, 0.602], ["Y", 0.6814, 0.3644, 0.244], ["O", 0.5021, 0.7808, 0.7253], ["Y", 0.8192, 0.6373, 0.186], ["O", 0.5024, 0.7259, 0.4198], ["Hf", 0.9861, 0.8535, 0.9208], ["O", 0.6272, 0.4526, 0.4241], ["Y", 0.2223, 0.3375, 0.9439], ["O", 0.2386, 0.9253, 0.1901], ["Y", 0.8772, 0.8642, 0.4506], ["Y", 0.8508, 0.6933, 0.7155], ["O", 0.8619, 0.4933, 0.3255], ["O", 0.3211, 0.3782, 0.3192], ["O", 0.3781, 0.4114, 0.0771], ["O", 0.371, 0.1503, 0.0525], ["O", 0.9578, 0.7016, 0.0534], ["O", 0.7475, 0.0606, 0.8786], ["O", 0.3058, 0.0528, 0.6593], ["Y", 0.8987, 0.2147, 0.4849], ["Y", 0.6302, 0.3626, 0.6057], ["O", 0.507, 0.9498, 0.9207], ["O", 0.9887, 0.9855, 0.7999], ["O", 0.7445, 0.7181, 0.3775], ["Y", 0.7639, 0.0303, 0.6869], ["O", 0.293, 0.8702, 0.8209], ["O", 0.766, 0.8234, 0.1585], ["O", 0.1608, 0.8175, 0.9977], ["Y", 0.6764, 0.8707, 0.9911], ["Y", 0.5815, 0.143, 0.969], ["Y", 0.5996, 0.796, 0.5663], ["Y", 0.9331, 0.1571, 0.908], ["O", 0.6825, 0.6132, 0.6251], ["O", 0.8765, 0.4696, 0.0661], ["Hf", 0.9936, 0.5555, 0.9512], ["O", 0.6282, 0.5899, 0.9317], ["O", 0.3155, 0.3503, 0.7769], ["O", 0.649, 0.5484, 0.191], ["O", 0.0798, 0.62, 0.2658], ["O", 0.1524, 0.3164, 0.1432], ["Y", 0.4955, 0.5954, 0.0845], ["Y", 0.3634, 0.8765, 0.0316], ["Y", 0.2843, 0.9826, 0.3648], ["O", 0.3811, 0.6862, 0.9533], ["O", 0.1356, 0.1599, 0.9263], ["O", 0.4866, 0.137, 0.7934], ["O", 0.2408, 0.545, 0.4731], ["O", 0.3716, 0.6154, 0.2327], ["Hf", 0.4407, 0.9529, 0.7537], ["Y", 0.5996, 0.8383, 0.2818], ["Y", 0.5891, 0.1065, 0.4336], ["Y", 0.0796, 0.8021, 0.1801], ["O", 0.8218, 0.2291, 0.302], ["O", 0.2743, 0.1519, 0.2751], ["O", 0.9946, 0.2236, 0.6768], ["O", 0.8196, 0.3015, 0.8318], ["O", 0.7272, 0.1862, 0.565], ["O", 0.4916, 0.2369, 0.5458], ["O", 0.6522, 0.3202, 0.0429], ["O", 0.8394, 0.4137, 0.5715], ["O", 0.9217, 0.6659, 0.5263], ["Y", 0.147, 0.1032, 0.1046], ["Hf", 0.2044, 0.2632, 0.4032], ["Hf", 0.7171, 0.43, 0.9176], ["Y", 0.0474, 0.54, 0.4463], ["O", 0.665, 0.0323, 0.1072], ["O", 0.4699, 0.9745, 0.3608], ["O", 0.8608, 0.5292, 0.823], ["O", 0.0791, 0.4791, 0.6402], ["O", 0.2989, 0.6054, 0.7416], ["O", 0.9869, 0.915, 0.3036], ["Y", 0.8358, 0.0266, 0.1985], ["Hf", 0.263, 0.4705, 0.6347], ["O", 0.9825, 0.9598, 0.062], ["Hf", 0.3807, 0.2143, 0.6768], ["O", 0.8213, 0.806, 0.8732], ["Y", 0.5024, 0.5904, 0.7715], ["Y", 0.4347, 0.5482, 0.4078], ["O", 0.5698, 0.985, 0.6171], ["O", 0.0433, 0.3892, 0.8799], ["O", 0.0465, 0.3392, 0.3873], ["O", 0.9492, 0.1773, 0.1033]]}, "structure_after_r2scan": {"lattice_angstrom": [[11.076, 0.09, -0.225], [0.09, 10.984, 0.132], [-0.225, 0.132, 11.439]], "sites_fractional": [["Hf", 0.7337, 0.5848, 0.4444], ["Hf", 0.2258, 0.7448, 0.8406], ["Hf", 0.9493, 0.385, 0.7143], ["Y", 0.1231, 0.0588, 0.6829], ["Y", 0.2188, 0.5014, 0.2036], ["O", 0.5204, 0.7887, 0.1111], ["O", 0.9449, 0.0146, 0.5656], ["Y", 0.9654, 0.336, 0.2028], ["O", 0.7335, 0.9796, 0.3667], ["O", 0.543, 0.2217, 0.2767], ["O", 0.1642, 0.531, 0.0128], ["O", 0.765, 0.8498, 0.6059], ["O", 0.2595, 0.3148, 0.5793], ["Hf", 0.3841, 0.2495, 0.1972], ["O", 0.0392, 0.7042, 0.8221], ["O", 0.1744, 0.0832, 0.4895], ["O", 0.5804, 0.4005, 0.7808], ["O", 0.436, 0.4979, 0.601], ["Y", 0.6819, 0.3599, 0.2474], ["O", 0.4891, 0.7927, 0.7215], ["Y", 0.8289, 0.6295, 0.1765], ["O", 0.5665, 0.6835, 0.4131], ["Hf", 0.973, 0.8557, 0.9197], ["O", 0.6233, 0.4367, 0.4208], ["Y", 0.2238, 0.3394, 0.9499], ["O", 0.2409, 0.9107, 0.2008], ["Y", 0.8852, 0.8664, 0.4486], ["Y", 0.8465, 0.6887, 0.7011], ["O", 0.848, 0.4829, 0.3226], ["O", 0.3279, 0.3664, 0.3305], ["O", 0.3848, 0.398, 0.0886], ["O", 0.3634, 0.1226, 0.0721], ["O", 0.9584, 0.703, 0.0389], ["O", 0.748, 0.0545, 0.9037], ["O", 0.3175, 0.1119, 0.6907], ["Y", 0.911, 0.198, 0.4856], ["Y", 0.6607, 0.3616, 0.6094], ["O", 0.4916, 0.9527, 0.9203], ["O", 0.9739, 0.9992, 0.8052], ["O", 0.7763, 0.7266, 0.3403], ["Y", 0.7803, 0.0185, 0.701], ["O", 0.2587, 0.9013, 0.7621], ["O", 0.7765, 0.8236, 0.1377], ["O", 0.1656, 0.8383, 0.9849], ["Y", 0.6682, 0.863, 0.981], ["Y", 0.5813, 0.1415, 0.9843], ["Y", 0.5778, 0.8101, 0.5632], ["Y", 0.9309, 0.1667, 0.9119], ["O", 0.6818, 0.6071, 0.6168], ["O", 0.8824, 0.4652, 0.0586], ["Hf", 0.996, 0.5507, 0.9469], ["O", 0.6175, 0.5848, 0.9284], ["O", 0.3164, 0.3953, 0.791], ["O", 0.647, 0.5469, 0.1858], ["O", 0.0529, 0.608, 0.2553], ["O", 0.1638, 0.2999, 0.1494], ["Y", 0.4839, 0.5899, 0.0818], ["Y", 0.3634, 0.8879, 0.0476], ["Y", 0.2792, 0.9597, 0.3785], ["O", 0.3726, 0.699, 0.9378], ["O", 0.1362, 0.1549, 0.931], ["O", 0.5056, 0.1562, 0.8065], ["O", 0.2235, 0.5506, 0.4574], ["O", 0.3663, 0.6124, 0.2346], ["Hf", 0.4391, 0.9817, 0.7524], ["Y", 0.6189, 0.8397, 0.2706], ["Y", 0.5873, 0.1046, 0.4504], ["Y", 0.0756, 0.8012, 0.1749], ["O", 0.8324, 0.2214, 0.2972], ["O", 0.2828, 0.1347, 0.2992], ["O", 0.0114, 0.2269, 0.6671], ["O", 0.8067, 0.2983, 0.8011], ["O", 0.74, 0.1743, 0.5652], ["O", 0.5043, 0.2507, 0.5546], ["O", 0.6681, 0.3162, 0.0374], ["O", 0.8504, 0.4109, 0.5574], ["O", 0.9079, 0.6675, 0.519], ["Y", 0.1453, 0.095, 0.1077], ["Hf", 0.2186, 0.2508, 0.4263], ["Hf", 0.7116, 0.4275, 0.9052], ["Y", 0.0184, 0.5276, 0.4419], ["O", 0.644, 0.0157, 0.1225], ["O", 0.4734, 0.9345, 0.4085], ["O", 0.8543, 0.5275, 0.8191], ["O", 0.0674, 0.4987, 0.6406], ["O", 0.2845, 0.6399, 0.7183], ["O", 0.9976, 0.9199, 0.3021], ["Y", 0.8345, 0.0277, 0.1914], ["Hf", 0.2485, 0.4953, 0.6256], ["O", 0.9821, 0.9575, 0.0623], ["Hf", 0.4102, 0.2687, 0.6982], ["O", 0.8081, 0.8147, 0.8497], ["Y", 0.4833, 0.5959, 0.7709], ["Y", 0.4352, 0.5296, 0.4084], ["O", 0.5704, 1.0, 0.6321], ["O", 0.0383, 0.3791, 0.8768], ["O", 0.0574, 0.324, 0.3885], ["O", 0.9495, 0.1777, 0.1015]]}, "run_times": ["r²SCAN and HSE06 on the channel's crystal in our DFT code (8 atoms): 8 s on 16 vCPUs (Intel Xeon).", "melt, quench and vibrations of the glass with PET-MAD, 6 runs (98 atoms): 1,055 to 2,148 s each on 4 vCPUs (AMD EPYC, Intel Xeon).", "r²SCAN relaxation of the glass in our DFT code, 6 runs (98 atoms): 150 to 453 s each on 16 vCPUs (AMD EPYC, Intel Xeon).", "levels of the glass in our DFT code, once with HSE06 and twice with dielectric-dependent PBE0, 6 runs (98 atoms): 297 to 705 s each on 16 vCPUs (AMD EPYC, Intel Xeon).", "melt and quench of the insulator on the channel with PET-MAD, 10 runs (270 atoms): 966 to 1,802 s each on 16 vCPUs (AMD EPYC, Intel Xeon).", "r²SCAN relaxation of the stack in our DFT code, 10 runs (366 atoms): 234 to 799 s each on 16 vCPUs (AMD EPYC, Intel Xeon)."]}